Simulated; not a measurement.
{"formula": "BaSr2V2O8", "space_group": "R-3m", "property": "phonon spectrum", "method": {"name": "harmonic phonons by finite displacements in r²SCAN", "program": "Our DFT code for the forces and phonopy 4.13 for the interpolation, with our own scripts for the force constants and sums", "known_error": "In our tests of r²SCAN, 11 of 136 crystals with a measured structure had an imaginary mode, and in 7 crystals whose lowest mode was at 20i to 73i cm⁻¹, VASP's lay within 9 cm⁻¹ of it."}, "notes": ["The force constants are from frozen waves at 4 distinct wavevectors, on a superlattice that is at least 11 Å across.", "The LO–TO splitting is from Born charges and ε∞ found by perturbation theory in our DFT code with r²SCAN.", "The optical frequencies at Γ are without the shift of the longitudinal modes.", "The zone's boundary is listed only where a wave doubles the cell.", "The dispersion's lines are in the reciprocal axes of the conventional cell, and run from Γ up to the wave that doubles the primitive cell. A point with * is interpolated, which is least sure for the lowest branches, and can make a real mode imaginary. At ζ = 0 the longitudinal modes have their shift for that direction.", "A negative frequency is an imaginary one.", "Wavevectors q are in the reciprocal axes of the conventional cell.", "The remaining notes are on the crystal's structure and ground state.", "In our tests on thirteen oxides of pentavalent V, the gap in r²SCAN was from 13% narrower than the measured one to 30% wider, and more often wider."], "caution": "Some of these results are doubtful; see the notes after them.", "structure": {"cell": {"a": 5.651, "c": 20.487}, "sites": [["Ba", "3a", 0, 0, 0], ["Sr", "6c", 0, 0, 0.2036], ["V", "6c", 0, 0, 0.4091], ["O", "6c", 0, 0, 0.3258], ["O", "18h", 0.164, 0.836, 0.562]], "relaxed_in": "r²SCAN", "starting_structure": "a calculated one, made by putting other elements into a structure from the Materials Project or the Crystallography Open Database and relaxing it with the learned potential PET-OMat"}, "values": {"has_imaginary_modes": true, "most_imaginary_frequency_cm-1": -96, "most_imaginary_at": "Γ", "highest_frequency_cm-1": 929, "optical_frequencies_at_gamma_cm-1": [-96, 63, 63, 64, 100, 100, 107, 107, 136, 137, 137, 160, 186, 189, 189, 203, 203, 208, 333, 333, 353, 353, 374, 374, 381, 393, 393, 439, 803, 803, 809, 809, 830, 840, 871, 877], "highest_longitudinal_frequency_at_gamma_cm-1": 929, "frequencies_at_zone_boundary_cm-1": {"q = (0, 0, 3/2)": [-93, 57, 57, 60, 65, 65, 66, 66, 115, 115, 120, 127, 127, 143, 153, 190, 190, 199, 199, 202, 232, 333, 333, 370, 370, 374, 374, 384, 384, 427, 430, 798, 798, 814, 814, 836, 867, 885, 928], "q = (1/2, 0, 1/2)": [30, 66, 70, 74, 85, 88, 101, 118, 123, 125, 132, 148, 158, 162, 174, 176, 203, 205, 206, 212, 233, 314, 326, 334, 359, 366, 375, 378, 395, 414, 421, 798, 814, 820, 826, 855, 857, 865, 913], "q = (0, 1/2, 1)": [40, 63, 76, 80, 82, 89, 96, 106, 113, 135, 136, 148, 158, 163, 179, 183, 189, 199, 209, 210, 243, 321, 347, 347, 354, 354, 371, 381, 381, 395, 425, 800, 812, 815, 842, 857, 864, 872, 901]}, "dispersion_cm-1": {"(ζ, 0, 0)": {"ζ = 0": [-96, 0, 0, 0, 63, 63, 64, 100, 107, 107, 135, 137, 137, 160, 174, 186, 189, 203, 203, 208, 225, 333, 333, 353, 357, 374, 374, 381, 393, 393, 439, 803, 803, 809, 830, 840, 871, 877, 908], "ζ = 3/4*": [-39, 54, 62, 67, 75, 82, 101, 102, 109, 123, 126, 134, 144, 155, 165, 184, 187, 192, 206, 213, 225, 329, 336, 350, 365, 368, 375, 383, 388, 409, 425, 798, 811, 814, 832, 840, 867, 870, 917], "ζ = 3/2": [40, 63, 76, 80, 82, 89, 96, 106, 113, 135, 136, 148, 158, 163, 179, 183, 189, 199, 209, 210, 243, 321, 347, 347, 354, 354, 371, 381, 381, 395, 425, 800, 812, 815, 842, 857, 864, 872, 901]}, "(ζ, ζ, 0)": {"ζ = 0": [-96, 0, 0, 0, 63, 63, 64, 100, 107, 107, 135, 137, 137, 160, 174, 186, 189, 203, 203, 208, 225, 333, 333, 353, 357, 374, 374, 381, 393, 393, 439, 803, 803, 809, 830, 840, 871, 877, 908], "ζ = 1/3*": [52, 65, 71, 92, 93, 96, 108, 113, 121, 135, 140, 146, 154, 154, 173, 185, 193, 199, 202, 224, 229, 323, 336, 347, 362, 365, 371, 374, 376, 405, 419, 800, 804, 829, 841, 856, 860, 874, 893], "ζ = 1/2": [40, 63, 76, 80, 82, 89, 96, 106, 113, 135, 136, 148, 158, 163, 179, 183, 189, 199, 209, 210, 243, 321, 347, 347, 354, 354, 371, 381, 381, 395, 425, 800, 812, 815, 842, 857, 864, 872, 901]}, "(0, 0, ζ)": {"ζ = 0": [-96, 0, 0, 0, 63, 63, 64, 100, 100, 107, 107, 135, 137, 137, 160, 189, 189, 203, 203, 208, 250, 333, 333, 353, 353, 374, 374, 393, 393, 410, 439, 803, 803, 809, 809, 840, 870, 877, 929], "ζ = 3/4*": [-95, 32, 32, 61, 61, 62, 74, 87, 87, 113, 113, 132, 132, 137, 163, 189, 189, 201, 201, 204, 242, 333, 333, 361, 361, 374, 374, 389, 389, 416, 437, 800, 800, 812, 812, 837, 869, 881, 928], "ζ = 3/2": [-93, 57, 57, 60, 65, 65, 66, 66, 115, 115, 120, 127, 127, 143, 153, 190, 190, 199, 199, 202, 232, 333, 333, 370, 370, 374, 374, 384, 384, 427, 430, 798, 798, 814, 814, 836, 867, 885, 928]}}, "density_of_states": {"bin_width_cm-1": 50, "percent_of_modes": [2, 15, 14, 13, 9, 0, 7, 14, 4, 0, 0, 0, 0, 0, 0, 1, 10, 7, 2], "percent_imaginary": 0.7}, "mean_frequency_cm-1": null, "zero_point_energy_meV_per_atom": null, "vibrational_entropy_J_per_K_mol_atoms": null, "isochoric_heat_capacity_J_per_K_mol_atoms": null}, "ground_state": {"method": "r²SCAN", "program": "our DFT code", "energy_above_hull_meV_per_atom": 0, "magnetic_order": "none"}, "notes_on_the_results": {"notes": ["There are imaginary modes at 2 of the 4 wavevectors that were calculated. The lowest calculated mode is 96i cm⁻¹ at Γ. It has 100% of its kinetic energy on O, and moves the atoms mostly perpendicular to c. O moves furthest. So the crystal would distort at 0 K, unless zero-point motion prevents it. Heat can make such a structure stable, which harmonic phonons can't show.", "The sums over the modes don't count as values, since they need every mode to be real. With every imaginary mode, which is 0.7% of all, taken as a real one of the same size, the sums over the zone give a mean frequency of 340 cm⁻¹, a zero-point energy of 63.3 meV per atom, and at 298 K an entropy of 24.9 and a heat capacity of 19.3 J/(K·mol of atoms). The lowest gap in the spectrum runs from 250 to 314 cm⁻¹."]}, "run_times": {"this_property": ["Our DFT code, r²SCAN single point, 13 runs (13 atoms, 4×4×4 k-mesh): 9 to 28 s each on 4 vCPUs (AMD EPYC), summing to 4.0 min.", "Our DFT code, r²SCAN single point, 32 runs (26 atoms, 32 k-points): 11 to 18 s each on 16 vCPUs (AMD EPYC), summing to 7.3 min.", "Our DFT code, r²SCAN DFPT permittivity and Born charges with their ground state (13 atoms, 4×4×4 k-mesh, further k-points of its own for the field's response): 8 s on 16 vCPUs (AMD EPYC).", "phonopy, phonon spectrum and thermal properties from given force constants (13 atoms): 4 s on 4 vCPUs (AMD EPYC).", "phonopy, phonon density of states from given force constants (13 atoms): 3 s on 4 vCPUs (AMD EPYC).", "phonopy, phonon dispersion from given force constants (13 atoms): 2 s on 4 vCPUs (AMD EPYC).", "Together these used 2.3 vCPU-hours."]}}